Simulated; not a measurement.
{"formula": "LaYZn2As2O2", "space_group": "P4mm", "property": "point defect", "of": {"defect": "Gd on La's site"}, "method": {"name": "r²SCAN supercell at one k-point, searched from several starting structures in PBEsol, relaxed in VASP, given its energies by single points in our DFT code, corrected for its size, and set against HSE06's band edges, with the 4f electrons of Gd held in the core, as many as Gd³⁺ has, but only in VASP", "program": "VASP 6.6.1 for the supercells' structures, with our DFT code for their energies, our DFT code for the band edges and the permittivity, and pydefect 0.10.1 for the correction", "known_error": "This sort of defect wasn't checked systematically, but donors' levels deeper than 0.1 eV were 0.4 eV from measured ones on average, and anion vacancies' 0.6 eV; any level at which the 4f shell of Gd gains or loses an electron is missing, and so is any charge that needs one; formation energies were 0.5 eV off for Schottky and Frenkel pairs, nearly all in halides, and a like calculation of neutral oxygen vacancies was 0.8 eV off. All those tests but the oxygen vacancies' had VASP's energies for the supercells, and not our DFT code's. The cells weren't relaxed again in our DFT code, which would usually change the energies only slightly."}, "notes": ["Charges from +2 to −2 were calculated, in a supercell of 64 atoms whose images lie 11.4 Å apart. There, at one mean-value k-point, away from Γ, VASP relaxed twelve defect structures with PBEsol, and then, with r²SCAN, the best at each charge that the defect held. A relaxation stops, often at its first step in the second functional, once it is predicted to gain under 4 meV more in the first or 8 meV in the second, and that gain is counted. One that runs out of steps may have up to 50 meV left. The size correction (after Kumagai and Oba) uses a static permittivity of 19 to 28 by axis.", "An electron that might trap itself beside it wasn't sought. Only the nearest neighbours are listed, so longer bonds may be left out.", "The remaining notes are on the crystal's structure and ground state.", "The gap in r²SCAN is typically 20 to 30% too narrow, by our tests."], "structure": {"cell": {"a": 4.014, "c": 9.005}, "sites": [["La", "1a", 0, 0, 0], ["Y", "1b", 0.5, 0.5, 0.2555], ["Zn", "2c", 0.5, 0, 0.6294], ["As", "1a", 0, 0, 0.456], ["As", "1b", 0.5, 0.5, 0.8042], ["O", "2c", 0.5, 0, 0.1415]], "relaxed_in": "r²SCAN", "starting_structure": "a calculated one from the Open Quantum Materials Database"}, "values": {"host_band_gap_eV": 1.57, "stable_charges": [0], "transition_levels": [], "formation_energy_with_fermi_level_at_valence_band_top_eV": {"0": -0.07}, "formation_energy_with_fermi_level_in_mid_gap_eV": -0.07, "growth_for_these_energies": {"favours_the_defect": "most", "chemical_potentials_from_elements_at_0_K_eV": {"Gd": -2.81, "La": -3.15}, "in_equilibrium_with": ["the phases into which the crystal would decompose, in its place", "solid LaZnAsO from the Materials Project", "solid GdZnAsO from the Materials Project"]}}, "ground_state": {"method": "r²SCAN", "program": "our DFT code", "energy_above_hull_meV_per_atom": 10, "magnetic_order": "none"}, "notes_on_the_results": {"notes": ["Aligned by the mean electrostatic potential, HSE06's valence-band top lies 0.22 eV below r²SCAN's, and its conduction-band bottom 0.21 eV above r²SCAN's, whose gap is 1.14 eV with the supercell's settings. Unless it is said below, a deep level stays put while those edges move, so its depth changes by that edge's shift.", "The formation energies and levels are from single points in our DFT code with r²SCAN, at the same k-point, on the structures that VASP relaxed: the perfect cell's and the defect's at a charge of 0. The elements' energies are our DFT code's too, as the chemical potentials are. The structures, the spins and the orbitals that decide which states count are VASP's. So are r²SCAN's own gap and band edges above. In our DFT code, Gd's seven 4f electrons are in the valence, with their spins parallel to any others.", "The defect is neutral at every Fermi level, with no level in the gap.", "At a charge of 0, it has 4 O at 2.26 Å and 4 As at 3.38 to 3.41 Å, where La had 4 O at 2.38 Å and 4 As at 3.34 Å.", "These energies put the crystal 10 meV per atom above its competing phases of other formulas, which is within the functional's error, so it is taken as level with them, which narrows the chemical potentials' range or fixes them.", "In VASP the 4f electrons of Gd are held in the core, so any band edge, level or trapping that they would bring is left out.", "O₂ is taken as no richer than at 1000 K and 1 bar, and all else is at 0 K. When neutral it costs about nothing, so it mixes freely with the host."]}, "run_times": {"this_property": ["Our DFT code, r²SCAN single point (8 atoms, 64 k-points): 22 s on 4 vCPUs (Intel Xeon).", "Our DFT code, HSE06 single point with band energies (8 atoms, 147 k-points, bands at 1 k-point): 1.8 min on 16 vCPUs (Intel Xeon).", "Our DFT code, r²SCAN single point with band energies (8 atoms, 128 k-points, bands at 4 k-points): 14 s on 4 vCPUs (Intel Xeon).", "Our DFT code, r²SCAN DFPT Γ-point phonons, permittivity and Born charges with their ground state (8 atoms, 144 k-points, 486-point k-mesh for the density and further k-points of its own for the field's response): 90 s on 16 vCPUs (Intel Xeon).", "pydefect, finite-size charge corrections, 10 runs: 1 to 3 s each on 4 vCPUs, summing to 19 s.", "Our DFT code, r²SCAN single point, 2 runs (64 atoms, 1 k-point): 45 s and 89 s (spin-polarised) on 4 vCPUs (Intel Xeon).", "Its runs, timed or not, include those on the perfect crystal, and any on an element, but not those behind its hull of competing phases."]}}